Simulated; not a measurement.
{"formula": "PbHfF6", "space_group": "Cmme", "property": "spin–orbit splittings at the band edges", "method": {"name": "r²SCAN with spin–orbit coupling", "program": "dft", "known_error": "In our tests on 11 semiconductors with no atom heavier than tellurium, r²SCAN's split-off energies were typically 5% under the measured ones (in Carrier and Wei, arXiv:cond-mat/0403409), while its gaps are usually too narrow, and its spin splittings have had only one test against measurement (Sakano et al., arXiv:1205.3005)."}, "notes": ["The bands, and so the gap, were made self-consistent with spin–orbit coupling, with no atom moved.", "The crystal has an inversion, which with time reversal keeps every level twofold, so no band's spins are split.", "Coordinates of k are in the reciprocal axes of the conventional cell.", "The remaining notes are on the crystal's structure and ground state.", "The gap of a halide in r²SCAN is typically 25 to 35% too narrow, by our tests.", "With spin–orbit coupling a gap in r²SCAN is usually too narrow, so it needn't be nearer the real one than the gap without."], "structure": {"cell": {"a": 7.497, "b": 11.19, "c": 5.331}, "sites": [["Pb", "4g", 0, 0.25, 0.4684], ["Hf", "4a", 0.25, 0, 0], ["F", "8m", 0, 0.0698, 0.16], ["F", "16o", 0.1874, 0.1276, 0.7448]], "relaxed_in": "r²SCAN", "starting_structure": "a guess, made by putting other elements into another crystal's structure, and relaxing or resizing it with learned potentials"}, "values": {"r²SCAN_gap_without_the_coupling_eV": 5.71, "r²SCAN_gap_with_the_coupling_eV": 5.12, "valence_top_at": "zone-boundary point k = (0, 1, 0)", "conduction_bottom_at": "zone-boundary point k = (0, 1, 0.5)", "valence_spin_splitting_meV": 0, "valence_spin_splitting_coefficient_α_eV_Å": 0, "conduction_spin_splitting_meV": 0, "conduction_spin_splitting_coefficient_α_eV_Å": 0}, "ground_state": {"method": "r²SCAN", "program": "dft", "energy_above_hull_meV_per_atom": 0, "magnetic_order": "none"}, "notes_on_the_results": {"notes": ["Without the coupling, neither edge is a threefold level that lies clear of the other bands, so no split-off energy is given."]}, "run_times": {"this_property": ["r²SCAN+SOC single point with band energies (16 atoms, 54 k-points, with a search for the band edges over many further k-points): 13 s on 16 vCPUs (AMD EPYC)."]}}